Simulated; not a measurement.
{"formula": "Ag2(NH3)4SO4", "space_group": "P-42_1c", "property": "electric field gradients and quadrupole couplings", "method": {"name": "r²SCAN+rVV10", "program": "dft", "known_error": "In our tests on 74 crystals, 83 quadrupole couplings of various elements lay typically 10% from the measured ones, and within 25% four times in five, though small ones can be far off."}, "notes": ["The gradients are for atoms at rest. Vzz is the tensor's principal value of largest size. A coupling is the size of eQVzz/h, for the isotope's tabulated quadrupole moment Q (Stone, IAEA, INDC(NDS)-0833, 2021). A site's number counts its element's sites in the structure's order.", "Our tests had no ²H, and no ¹⁴N in a molecule. Where water or a CH₃, NH₃ or NH₄ group turns, a measured coupling is an average, and can be far smaller.", "The remaining notes are on the crystal's structure and ground state.", "r²SCAN+rVV10 puts Cu's and Ag's filled d levels too high, so such a compound's gap is typically 0.6 to 1.1 eV too narrow, and can close."], "values": {"sites": {"Ag": {"Vzz_1e21_V_per_m2": -26.0, "asymmetry": 0.05}, "O": {"Vzz_1e21_V_per_m2": 13.2, "asymmetry": 0.03, "isotope": "17O", "quadrupole_coupling_size_MHz": 8.16, "highest_NQR_line_MHz": 2.45}, "N": {"Vzz_1e21_V_per_m2": -3.65, "asymmetry": 0.06, "Vzz_axis": "at 69° to the line to its nearest atom, an H", "isotope": "14N", "quadrupole_coupling_size_MHz": 1.8, "highest_NQR_line_MHz": 1.38}, "H1": {"Vzz_1e21_V_per_m2": 3.09, "asymmetry": 0.09, "isotope": "2H", "quadrupole_coupling_size_MHz": 0.214, "highest_NQR_line_MHz": 0.165}, "H2": {"Vzz_1e21_V_per_m2": 3.18, "asymmetry": 0.08, "isotope": "2H", "quadrupole_coupling_size_MHz": 0.219, "highest_NQR_line_MHz": 0.169}, "H3": {"Vzz_1e21_V_per_m2": 3.15, "asymmetry": 0.09, "isotope": "2H", "quadrupole_coupling_size_MHz": 0.218, "highest_NQR_line_MHz": 0.168}, "S": {"Vzz_1e21_V_per_m2": -0.083, "asymmetry": 0.0, "isotope": "33S", "quadrupole_coupling_size_MHz": 0.14, "highest_NQR_line_MHz": 0.07}}}, "structure": {"cell": {"a": 8.359, "c": 6.253}, "sites": [["Ag", "4d", 0, 0.5, 0.0097], ["O", "8e", 0.0595, 0.1327, 0.1361], ["N", "8e", 0.1129, 0.7256, 0.4924], ["H", "8e", 0.0659, 0.7869, 0.3653], ["H", "8e", 0.1021, 0.7952, 0.626], ["H", "8e", 0.2322, 0.7072, 0.4645], ["S", "2a", 0, 0, 0]], "relaxed_in": "r²SCAN+rVV10", "starting_structure": "a measured one from the Crystallography Open Database"}, "ground_state": {"method": "r²SCAN+rVV10", "program": "dft", "energy_above_hull_meV_per_atom": 43, "magnetic_order": "none"}, "notes_on_the_results": {"notes": ["Among the atoms of N, Vzz lies along 8 different directions.", "By Löwdin's projections, N's p orbital along the axis of Vzz holds 1.67 electrons, and the two across it 1.37 each on average. These counts move charge from anions to cations, so they compare only between sites with like neighbours, and to about 0.03 electron. In our tests such counts followed large changes of a gradient, but not always those of about 10%."]}, "run_times": {"this_property": ["r²SCAN+rVV10 single point with electric field gradients (46 atoms, 96 k-points): 17 s on 16 vCPUs (AMD EPYC).", "r²SCAN+rVV10 single point (46 atoms, 96 k-points): 16 s on 16 vCPUs (AMD EPYC).", "Together these used 8.8 vCPU-minutes."]}}